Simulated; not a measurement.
{"series": "Capture at the levels of v_O in bixbyite Sc₂O₃", "what_changes": "the charge", "about": "These values are gathered from the members' own records, and the series may have further members that aren't given here. A pair of members is compared in the methods that have both. The methods disagree on it if two put it in opposite orders, each by more than any stated margin, and it's otherwise too close to tell if one is within that margin. Signs are counted likewise. A percentage is null where the mean size is within the margin. Agreement between methods doesn't show that they're right.", "quantities": [{"quantity": "the level above the valence band, in eV", "methods_and_checks": ["DFT, in supercells of 120 to 224 sites, with the screened hybrid HSE06, r²SCAN with 1/ε∞ of exact exchange (DD-r²SCAN), the middle-range hybrid HISS and plain r²SCAN. Each has its own band edges and its own curves, along the line between the two charges' minima. A small v is a vacancy. HSE06's levels passed their lab check, missing 55 measured ones, mostly in Si, Ge and GaN, by 0.13 eV on average (10% of the gap), while HISS's and r²SCAN's failed it. HSE06's differences within a host missed by 0.14 eV, nearly their own mean size, its only three in oxides were about 0.4 eV too shallow, and no gate oxide or silicon nitride was checked."], "members": [{"member": "(+2/+1)", "HSE06": 3.44, "DD-r²SCAN": 3.9, "HISS": 4.01, "r²SCAN": 2.65}, {"member": "(+1/0)", "HSE06": 4.22, "DD-r²SCAN": 4.81, "HISS": 4.87, "r²SCAN": 3.48}, {"member": "(0/-1)", "note": "It's outside the gap in r²SCAN.", "HSE06": 5.45, "DD-r²SCAN": 6.02, "HISS": 6.21, "r²SCAN": 4.54}], "agreement": {"margin": 0.03, "all methods": {"on_each_member's_sign": {"agree": 3, "disagree": 0}, "on_each_pair's_order": {"agree": 3, "disagree": 0}}, "DD-r²SCAN against HSE06": {"on_each_member's_sign": {"agree": 3, "disagree": 0}, "on_each_pair's_order": {"agree": 3, "disagree": 0}, "mean_difference": 0.54, "mean_absolute_difference_as_percent_of_the_mean_size": 12.4, "mean_absolute_difference_in_changes_between_members_as_percent_of_their_mean_size": 6.5}, "HISS against HSE06": {"on_each_member's_sign": {"agree": 3, "disagree": 0}, "on_each_pair's_order": {"agree": 3, "disagree": 0}, "mean_absolute_difference_as_percent_of_the_mean_size": 15.1, "mean_absolute_difference_in_changes_between_members_as_percent_of_their_mean_size": 9.5}, "r²SCAN against HSE06": {"on_each_member's_sign": {"agree": 3, "disagree": 0}, "on_each_pair's_order": {"agree": 3, "disagree": 0}, "mean_difference": -0.813, "mean_absolute_difference_as_percent_of_the_mean_size": 18.6, "mean_absolute_difference_in_changes_between_members_as_percent_of_their_mean_size": 8.5}}}, {"quantity": "the mean of the two charges' relaxation energies, in eV", "methods_and_checks": ["DFT, in supercells of 120 to 224 sites, with the screened hybrid HSE06, r²SCAN with 1/ε∞ of exact exchange (DD-r²SCAN), the middle-range hybrid HISS and plain r²SCAN. Each has its own band edges and its own curves, along the line between the two charges' minima. A small v is a vacancy. These missed their lab check: 20 in HSE06, mostly in GaN, were too large by 0.17 eV on average (53% of their mean), as an offset and not a factor, though changes within a host were good to 28%."], "members": [{"member": "(+2/+1)", "HSE06": 1.14, "DD-r²SCAN": 1.17, "HISS": 1.22, "r²SCAN": 1.05}, {"member": "(+1/0)", "HSE06": 0.87, "DD-r²SCAN": 0.89, "HISS": 0.93, "r²SCAN": 0.78}, {"member": "(0/-1)", "note": "r²SCAN's rests on an extended curve.", "HSE06": 0.73, "DD-r²SCAN": 0.79, "HISS": 0.81, "r²SCAN": 0.63}], "agreement": {"margin": 0.03, "all methods": {"on_each_member's_sign": {"agree": 3, "disagree": 0}, "on_each_pair's_order": {"agree": 3, "disagree": 0}}, "DD-r²SCAN against HSE06": {"on_each_member's_sign": {"agree": 3, "disagree": 0}, "on_each_pair's_order": {"agree": 3, "disagree": 0}, "mean_difference": 0.0367, "mean_absolute_difference_as_percent_of_the_mean_size": 4.0, "mean_absolute_difference_in_changes_between_members_as_percent_of_their_mean_size": 9.8}, "HISS against HSE06": {"on_each_member's_sign": {"agree": 3, "disagree": 0}, "on_each_pair's_order": {"agree": 3, "disagree": 0}, "mean_difference": 0.0733, "mean_absolute_difference_as_percent_of_the_mean_size": 8.0, "mean_absolute_difference_in_changes_between_members_as_percent_of_their_mean_size": 4.9}, "r²SCAN against HSE06": {"on_each_member's_sign": {"agree": 3, "disagree": 0}, "on_each_pair's_order": {"agree": 3, "disagree": 0}, "mean_difference": -0.0933, "mean_absolute_difference_as_percent_of_the_mean_size": 10.2, "mean_absolute_difference_in_changes_between_members_as_percent_of_their_mean_size": 2.4}}}, {"quantity": "the classical barrier to capturing an electron, in eV, where the level is in the gap and the curves give one under 2.5", "methods_and_checks": ["DFT, in supercells of 120 to 224 sites, with the screened hybrid HSE06, r²SCAN with 1/ε∞ of exact exchange (DD-r²SCAN), the middle-range hybrid HISS and plain r²SCAN. Each has its own band edges and its own curves, along the line between the two charges' minima. A small v is a vacancy. These missed their lab check: half of 16 in HSE06 were 0.12 to 2.3 eV where the measured activation energy is under 0.09, so a high one doesn't show that the real capture is slow."], "members": [{"member": "(+2/+1)", "note": "HSE06's rests on an extended curve."}, {"member": "(+1/0)", "r²SCAN": 0.02}, {"member": "(0/-1)", "HSE06": 0.08, "DD-r²SCAN": 0.0, "HISS": 0.04}]}, {"quantity": "the classical barrier to capturing a hole, in eV, where the level is in the gap and the curves give one under 2.5", "methods_and_checks": ["DFT, in supercells of 120 to 224 sites, with the screened hybrid HSE06, r²SCAN with 1/ε∞ of exact exchange (DD-r²SCAN), the middle-range hybrid HISS and plain r²SCAN. Each has its own band edges and its own curves, along the line between the two charges' minima. A small v is a vacancy. These missed their lab check: half of 16 in HSE06 were 0.12 to 2.3 eV where the measured activation energy is under 0.09, so a high one doesn't show that the real capture is slow."], "members": [{"member": "(+2/+1)"}, {"member": "(+1/0)", "note": "HSE06's is over 2.5."}, {"member": "(0/-1)", "note": "HSE06's is over 2.5."}]}]}